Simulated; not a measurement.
{"formula": "KNaTa2O6", "space_group": "P4/mmm", "property": "spin–orbit splittings at the band edges", "method": {"name": "r²SCAN with spin–orbit coupling", "program": "dft", "known_error": "In our tests on 11 semiconductors with no atom heavier than tellurium, r²SCAN's split-off energies were typically 5% under the measured ones (in Carrier and Wei, arXiv:cond-mat/0403409), while its gaps are usually too narrow, and its spin splittings have had only one test against measurement (Sakano et al., arXiv:1205.3005)."}, "notes": ["The bands, and so the gap, were made self-consistent with spin–orbit coupling, with no atom moved.", "The crystal has an inversion, which with time reversal keeps every level twofold, so no band's spins are split.", "The remaining notes are on the crystal's structure and ground state.", "The gap in r²SCAN is typically 20 to 30% too narrow, by our tests.", "With spin–orbit coupling a gap in r²SCAN is usually too narrow, so it needn't be nearer the real one than the gap without."], "values": {"r²SCAN_gap_without_the_coupling_eV": 2.71, "r²SCAN_gap_with_the_coupling_eV": 2.56, "valence_top_at": "Z", "conduction_bottom_at": "Γ", "valence_spin_splitting_meV": 0, "valence_spin_splitting_coefficient_α_eV_Å": 0, "conduction_split_off_energy_eV": 0.44, "conduction_spin_splitting_meV": 0, "conduction_spin_splitting_coefficient_α_eV_Å": 0}, "structure": {"cell": {"a": 5.612, "c": 3.967}, "sites": [["K", "1a", 0, 0, 0], ["Na", "1c", 0.5, 0.5, 0], ["Ta", "2e", 0, 0.5, 0.5], ["O", "2f", 0, 0.5, 0], ["O", "4k", 0.2521, 0.2521, 0.5]], "relaxed_in": "r²SCAN", "starting_structure": "a calculated one, made by putting other elements into a structure from the Materials Project or the Crystallography Open Database and relaxing it with the learned potential PET-OMat"}, "ground_state": {"method": "r²SCAN", "program": "dft", "energy_above_hull_meV_per_atom": 13, "magnetic_order": "none"}, "notes_on_the_results": {"notes": ["Without the coupling, the valence edge at Z has three levels within 1.0 meV. With it, the second pair of levels there lies under 1 meV lower than the first, and the third 19 meV lower. The closest fit to one threefold level has a split-off energy of 19 meV. That doesn't count as a value, since unrelated levels can fit so small an energy by chance.", "Without the coupling, the conduction edge at Γ has three levels within 3.2 meV. With it, the second pair of levels there lies 2.1 meV higher than the first, and the third 442 meV higher. That fits one threefold level which the crystal field has split, with a split-off energy of 441 meV, though the levels' orbitals weren't examined."]}, "run_times": {"this_property": ["r²SCAN+SOC single point with band energies (10 atoms, 72 k-points, with a search for the band edges over many further k-points): 6 s on 16 vCPUs (Intel Xeon)."]}}